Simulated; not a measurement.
{"material": "VB on GaN(10-10)", "family": "contacts to nitride semiconductors", "design": {"semiconductor": "GaN", "face": "(10-10)", "contact": "VB"}, "name": "VB on GaN(10-10)", "semiconductor": "GaN", "semiconductor_face": "(10-10)", "contact": "VB", "contact_structure": "relaxed from COD 2107291", "contact_space_group": "Cmcm", "spin": "none, so any magnetic order is left out", "terminating_element": null, "segregated_element": null, "method": "Periodic cells of alternating semiconductor and contact, each with two interfaces and its own orientation of the contact, which takes the strain. The learned potential PET-MAD chose each cell's endings and arrangement. Our DFT code then relaxed all but the semiconductor's middle in r²SCAN (PAW, 480 eV). A barrier joins r²SCAN's Fermi level to the bulk's HSE06 band edges through the electrostatic potential in that middle, with spin–orbit coupling in the valence edge. It and the interface energy are means of the cell's two interfaces. The interface energy is against the bulk semiconductor and the strained contact, whose strain energy is the learned potential's, at the chemical potentials given, which are in the middle of any range that is left free, and against the pure element for any added atoms. That with no reservoir has each cell at the potentials that favour it least, of those that the two crystals allow. A relaxation has settled once its forces are under 0.12 eV/Å and the next step promises under 0.03 eV, or once they are under 0.35 eV/Å and two steps have gained under 0.03 eV.", "check_against_measurements": {"summary": "This method failed its comparison with measurements on such contacts. Against published electron barriers of 13 contacts on GaN and AlN, it was 1.16 eV off (root mean square), though studies of n-type and p-type layers differ by more than that among themselves. Within one study, the difference between two contacts was 1.00 eV off, which is worse than the 0.42 eV of predicting none. AlGaN₂, BN, most compounds and interface energies are unchecked. That comparison came before the search was made to favour stoichiometric faces, and a rerun of most of its cases was still worse than predicting none. The calculated gaps of GaN and AlN are 3.15 and 5.61 eV, against a measured 3.43 (Liu et al., MRS Proceedings) and 6.02 (Physical Review B 82, 075208, 2010). So these values are this method's, and aren't known to be a real contact's.", "properties": {}}, "notes": ["with one cell, the barrier is that of the arrangement found, and another search could give a different one", "every interface is clean and at 0 K; the search lets the outer 3 to 4 Å of each crystal mix, which for a reactive metal can take up most or all of the contact, as that may be only 11 Å thick", "the search is short and can miss the lowest arrangement, and the barriers have no image lowering or band bending", "the k-mesh is shifted to leave out the zone's centre, so states at a band's very edge aren't sampled; a negative barrier means that the Fermi level lies in the band, and its size is rough", "VASP supplied the band edges' small steps from the k-mesh to the true extrema, and the spin–orbit shift", "in choosing the cells, any more or less N than a stoichiometric face has was priced at whichever end of the semiconductor's range of chemical potentials favours it least"], "electron_barrier_eV": 1.03, "hole_barrier_eV": 2.13, "hse06_band_gap_eV": 3.15, "interface_energy_J_per_m2": 2.18, "interface_energy_with_no_reservoir_J_per_m2": 3.07, "values_are": "means over the cells", "cells_without_a_result": 0, "barrier_standard_error_eV": 0.27, "barrier_standard_error_is": "from the 0.27 eV by which such a contact's cells usually scatter", "chemical_potentials_against_the_elements_eV": {"Ga": -0.65, "N": -0.65, "V": -0.92, "B": -0.92}, "cells": [{"contact_face": "(021)", "contact_strains_percent": [5.2, 4.4], "area_angstrom2": 66.2, "formula": "B40Ga56N56V48", "electron_barrier_eV": 1.03, "hole_barrier_eV": 2.13, "interface_energy_J_per_m2": 2.18, "rough_electron_barriers_at_the_semiconductors_upper_and_lower_faces_from_the_field_in_its_middle_eV": [0.89, 1.16], "k_mesh": [4, 4, 1], "largest_force_eV_per_angstrom": 0.045, "relaxation_settled": true, "thickest_mixed_layer_angstrom": 0.0, "contact_atoms": 88, "contact_atoms_over_3.6_angstrom_from_the_semiconductors": 50, "structure_from_the_learned_potential": {"lattice_angstrom": [[6.377, 0.0, 0.0], [0.0, 10.388, 0.0], [-0.366, -3.917, 32.74]], "species": ["V", "V", "V", "V", "V", "V", "V", "V", "B", "B", "B", "B", "B", "B", "B", "B", "V", "V", "V", "V", "V", "V", "V", "V", "N", "N", "N", "N", "Ga", "Ga", "Ga", "Ga", "Ga", "Ga", "Ga", "Ga", "N", "N", "N", "N", "N", "N", "N", "N", "Ga", "Ga", "Ga", "Ga", "Ga", "N", "Ga", "N", "Ga", "N", "Ga", "N", "Ga", "N", "Ga", "N", "Ga", "N", "Ga", "N", "Ga", "N", "Ga", "N", "Ga", "N", "Ga", "N", "Ga", "N", "Ga", "N", "Ga", "N", "Ga", "N", "Ga", "N", "Ga", "N", "Ga", "N", "Ga", "N", "Ga", "N", "Ga", "N", "Ga", "N", "Ga", "N", "Ga", "N", "Ga", "N", "Ga", "N", "Ga", "N", "Ga", "N", "Ga", "N", "Ga", "N", "Ga", "N", "Ga", "Ga", "Ga", "Ga", "N", "N", "N", "N", "N", "N", "N", "N", "Ga", "Ga", "Ga", "Ga", "Ga", "Ga", "Ga", "Ga", "N", "N", "N", "N", "V", "V", "V", "V", "V", "V", "V", "V", "B", "B", "B", "B", "B", "B", "B", "B", "V", "V", "V", "V", "V", "V", "V", "V", "B", "B", "B", "B", "B", "B", "B", "B", "V", "V", "V", "V", "V", "V", "V", "V", "B", "B", "B", "B", "B", "B", "B", "B", "V", "V", "V", "V", "V", "V", "V", "V", "B", "B", "B", "B", "B", "B", "B", "B"], "cartesian_positions_angstrom": [[2.739, 7.669, -12.966], [5.928, 7.669, -12.965], [4.372, 2.478, -12.967], [1.183, 2.478, -12.967], [5.946, 4.795, -12.733], [2.758, 4.795, -12.732], [4.354, 10.011, -12.734], [1.165, 10.011, -12.734], [2.784, 1.128, -12.032], [5.973, 1.129, -12.033], [4.327, 6.298, -11.96], [1.139, 6.298, -11.959], [2.789, 2.822, -11.44], [5.978, 2.822, -11.44], [4.312, 8.057, -11.426], [1.125, 8.058, -11.425], [5.903, 9.587, -10.69], [2.715, 9.586, -10.688], [4.396, 4.337, -10.606], [1.208, 4.336, -10.606], [5.905, 6.541, -10.469], [2.717, 6.542, -10.468], [4.411, 1.333, -10.444], [1.222, 1.333, -10.444], [2.832, 5.021, -9.377], [6.02, 5.02, -9.377], [6.064, 0.656, -9.26], [2.874, 0.655, -9.261], [4.146, 8.117, -9.147], [0.946, 8.118, -9.144], [2.862, 2.841, -9.087], [6.05, 2.842, -9.087], [3.13, 5.168, -7.408], [6.318, 5.168, -7.408], [3.142, 10.446, -7.404], [6.331, 10.447, -7.403], [3.377, 8.502, -7.324], [0.189, 8.504, -7.321], [3.094, 3.22, -7.227], [6.283, 3.22, -7.227], [1.556, 5.854, -6.514], [4.744, 5.854, -6.513], [4.738, 0.645, -6.453], [1.55, 0.645, -6.453], [1.74, 7.808, -6.423], [4.928, 7.808, -6.422], [4.698, 2.575, -6.369], [1.51, 2.575, -6.369], [4.778, -0.003, -4.601], [4.809, 8.428, -4.596], [4.776, 5.203, -4.611], [4.77, 3.252, -4.572], [1.59, -0.003, -4.601], [1.621, 8.428, -4.596], [1.587, 5.204, -4.611], [1.582, 3.253, -4.572], [3.188, 7.792, -3.682], [3.188, 5.836, -3.682], [3.188, 2.599, -3.682], [3.188, 0.642, -3.682], [6.377, 7.792, -3.682], [6.377, 5.836, -3.682], [6.377, 2.599, -3.682], [6.377, 0.642, -3.682], [6.377, 0.002, -1.841], [6.377, 8.433, -1.841], [6.377, 5.196, -1.841], [6.377, 3.239, -1.841], [3.188, 0.002, -1.841], [3.188, 8.433, -1.841], [3.188, 5.196, -1.841], [3.188, 3.239, -1.841], [4.783, 7.792, -0.92], [4.783, 5.836, -0.92], [4.783, 2.599, -0.92], [4.783, 0.642, -0.92], [1.594, 7.792, -0.92], [1.594, 5.836, -0.92], [1.594, 2.599, -0.92], [1.594, 0.642, -0.92], [1.594, 0.002, 0.92], [1.594, 8.433, 0.92], [1.594, 5.196, 0.92], [1.594, 3.239, 0.92], [4.783, 0.002, 0.92], [4.783, 8.433, 0.92], [4.783, 5.196, 0.92], [4.783, 3.239, 0.92], [6.377, 7.792, 1.841], [6.377, 5.836, 1.841], [6.377, 2.599, 1.841], [6.377, 0.642, 1.841], [3.188, 7.792, 1.841], [3.188, 5.836, 1.841], [3.188, 2.599, 1.841], [3.188, 0.642, 1.841], [3.188, 0.002, 3.682], [3.188, 8.433, 3.682], [3.188, 5.196, 3.682], [3.188, 3.239, 3.682], [6.377, 0.002, 3.682], [6.377, 8.433, 3.682], [6.377, 5.196, 3.682], [6.377, 3.239, 3.682], [1.582, 7.798, 4.606], [1.613, 5.842, 4.591], [1.607, 2.603, 4.606], [1.575, 0.648, 4.591], [4.77, 7.798, 4.606], [4.801, 5.843, 4.59], [4.796, 2.603, 4.606], [4.764, 0.648, 4.591], [4.919, 5.193, 6.394], [1.73, 5.192, 6.394], [1.46, 10.386, 6.395], [4.648, 10.386, 6.395], [4.889, 3.244, 6.482], [1.701, 3.243, 6.482], [4.677, 8.437, 6.483], [1.489, 8.437, 6.483], [6.228, 0.662, 7.304], [0.15, 5.855, 7.305], [3.04, 0.662, 7.304], [3.338, 5.855, 7.305], [0.108, 2.617, 7.427], [3.297, 2.617, 7.427], [6.27, 7.811, 7.429], [3.082, 7.811, 7.429], [0.636, 5.27, 9.103], [5.754, 0.076, 9.103], [3.825, 5.27, 9.103], [2.565, 0.076, 9.103], [0.596, 3.255, 9.29], [3.785, 3.255, 9.29], [2.594, 8.448, 9.291], [5.782, 8.448, 9.291], [0.802, 1.691, 10.472], [3.99, 1.691, 10.472], [2.391, 6.882, 10.472], [5.579, 6.882, 10.472], [2.296, 3.851, 10.61], [0.9, 9.044, 10.609], [5.484, 3.851, 10.61], [4.088, 9.044, 10.609], [5.616, 0.209, 11.415], [2.428, 0.209, 11.415], [3.951, 5.402, 11.416], [0.762, 5.402, 11.416], [2.395, 1.936, 11.958], [3.985, 7.129, 11.957], [0.797, 7.129, 11.957], [5.584, 1.936, 11.958], [2.41, 8.621, 12.73], [5.598, 8.621, 12.73], [3.97, 3.426, 12.733], [0.782, 3.426, 12.733], [0.812, 0.556, 12.947], [4.001, 0.556, 12.947], [5.569, 5.749, 12.948], [2.38, 5.749, 12.948], [3.99, 7.234, 13.74], [0.802, 7.234, 13.74], [5.577, 2.04, 13.742], [2.389, 2.04, 13.742], [3.996, 8.983, 14.306], [0.808, 8.983, 14.306], [5.571, 3.786, 14.309], [2.382, 3.786, 14.309], [3.982, 5.258, 15.082], [0.793, 5.258, 15.082], [5.586, 10.454, 15.083], [2.398, 10.454, 15.083], [3.983, 2.402, 15.307], [0.795, 2.402, 15.307], [5.586, 7.597, 15.303], [2.397, 7.597, 15.303], [3.992, 9.077, 16.077], [0.803, 9.077, 16.077], [5.575, 3.88, 16.08], [2.387, 3.88, 16.08], [3.989, 0.437, 16.649], [0.8, 0.437, 16.649], [5.577, 5.625, 16.646], [2.389, 5.625, 16.646], [3.989, 7.107, 17.408], [0.8, 7.107, 17.408], [5.579, 1.912, 17.427], [2.39, 1.912, 17.427], [3.982, 4.248, 17.648], [0.793, 4.248, 17.648], [5.586, 9.447, 17.638], [2.397, 9.447, 17.638], [3.987, 0.526, 18.424], [0.799, 0.526, 18.424], [5.579, 5.724, 18.415], [2.39, 5.724, 18.415], [3.978, 2.269, 18.995], [0.79, 2.269, 18.995], [5.588, 7.475, 18.962], [2.399, 7.474, 18.962]]}, "structure_relaxed_in_r2scan": {"lattice_angstrom": [[6.377, 0.0, 0.0], [0.0, 10.388, 0.0], [-0.35, -3.937, 32.695]], "species": ["V", "V", "V", "V", "V", "V", "V", "V", "B", "B", "B", "B", "B", "B", "B", "B", "V", "V", "V", "V", "V", "V", "V", "V", "N", "N", "N", "N", "Ga", "Ga", "Ga", "Ga", "Ga", "Ga", "Ga", "Ga", "N", "N", "N", "N", "N", "N", "N", "N", "Ga", "Ga", "Ga", "Ga", "Ga", "N", "Ga", "N", "Ga", "N", "Ga", "N", "Ga", "N", "Ga", "N", "Ga", "N", "Ga", "N", "Ga", "N", "Ga", "N", "Ga", "N", "Ga", "N", "Ga", "N", "Ga", "N", "Ga", "N", "Ga", "N", "Ga", "N", "Ga", "N", "Ga", "N", "Ga", "N", "Ga", "N", "Ga", "N", "Ga", "N", "Ga", "N", "Ga", "N", "Ga", "N", "Ga", "N", "Ga", "N", "Ga", "N", "Ga", "N", "Ga", "N", "Ga", "N", "Ga", "Ga", "Ga", "Ga", "N", "N", "N", "N", "N", "N", "N", "N", "Ga", "Ga", "Ga", "Ga", "Ga", "Ga", "Ga", "Ga", "N", "N", "N", "N", "V", "V", "V", "V", "V", "V", "V", "V", "B", "B", "B", "B", "B", "B", "B", "B", "V", "V", "V", "V", "V", "V", "V", "V", "B", "B", "B", "B", "B", "B", "B", "B", "V", "V", "V", "V", "V", "V", "V", "V", "B", "B", "B", "B", "B", "B", "B", "B", "V", "V", "V", "V", "V", "V", "V", "V", "B", "B", "B", "B", "B", "B", "B", "B"], "cartesian_positions_angstrom": [[2.724, 7.668, -12.97], [5.912, 7.668, -12.97], [4.358, 2.473, -12.976], [1.17, 2.473, -12.976], [5.929, 4.795, -12.729], [2.74, 4.795, -12.729], [4.34, 9.995, -12.721], [1.152, 9.995, -12.721], [2.77, 1.122, -12.025], [5.959, 1.122, -12.025], [4.31, 6.292, -11.949], [1.121, 6.292, -11.949], [2.78, 2.821, -11.449], [5.968, 2.821, -11.449], [4.293, 8.076, -11.442], [1.105, 8.076, -11.442], [5.903, 9.582, -10.71], [2.714, 9.582, -10.709], [4.382, 4.352, -10.607], [1.194, 4.352, -10.607], [5.893, 6.552, -10.475], [2.705, 6.552, -10.475], [4.387, 1.339, -10.454], [1.198, 1.339, -10.454], [2.813, 5.003, -9.381], [6.002, 5.003, -9.381], [6.043, 0.66, -9.267], [2.854, 0.66, -9.267], [4.138, 8.067, -9.137], [0.945, 8.067, -9.136], [2.829, 2.842, -9.074], [6.017, 2.842, -9.074], [3.13, 5.166, -7.411], [6.319, 5.166, -7.411], [3.146, 10.451, -7.412], [6.334, 10.451, -7.411], [3.384, 8.514, -7.328], [0.196, 8.515, -7.327], [3.105, 3.226, -7.209], [6.294, 3.226, -7.209], [1.558, 5.86, -6.506], [4.747, 5.86, -6.506], [4.742, 0.65, -6.447], [1.554, 0.65, -6.447], [1.748, 7.817, -6.433], [4.936, 7.817, -6.433], [4.706, 2.58, -6.365], [1.518, 2.58, -6.365], [4.778, -0.004, -4.61], [4.81, 8.429, -4.592], [4.776, 5.205, -4.621], [4.771, 3.256, -4.558], [1.59, -0.004, -4.61], [1.622, 8.429, -4.592], [1.588, 5.205, -4.621], [1.583, 3.256, -4.558], [3.188, 7.792, -3.682], [3.188, 5.836, -3.682], [3.188, 2.599, -3.682], [3.188, 0.642, -3.682], [6.377, 7.792, -3.682], [6.377, 5.836, -3.682], [6.377, 2.599, -3.682], [6.377, 0.642, -3.682], [6.377, 0.002, -1.841], [6.377, 8.433, -1.841], [6.377, 5.196, -1.841], [6.377, 3.239, -1.841], [3.188, 0.002, -1.841], [3.188, 8.433, -1.841], [3.188, 5.196, -1.841], [3.188, 3.239, -1.841], [4.783, 7.792, -0.92], [4.783, 5.836, -0.92], [4.783, 2.599, -0.92], [4.783, 0.642, -0.92], [1.594, 7.792, -0.92], [1.594, 5.836, -0.92], [1.594, 2.599, -0.92], [1.594, 0.642, -0.92], [1.594, 0.002, 0.92], [1.594, 8.433, 0.92], [1.594, 5.196, 0.92], [1.594, 3.239, 0.92], [4.783, 0.002, 0.92], [4.783, 8.433, 0.92], [4.783, 5.196, 0.92], [4.783, 3.239, 0.92], [6.377, 7.792, 1.841], [6.377, 5.836, 1.841], [6.377, 2.599, 1.841], [6.377, 0.642, 1.841], [3.188, 7.792, 1.841], [3.188, 5.836, 1.841], [3.188, 2.599, 1.841], [3.188, 0.642, 1.841], [3.188, 0.002, 3.682], [3.188, 8.433, 3.682], [3.188, 5.196, 3.682], [3.188, 3.239, 3.682], [6.377, 0.002, 3.682], [6.377, 8.433, 3.682], [6.377, 5.196, 3.682], [6.377, 3.239, 3.682], [1.581, 7.802, 4.616], [1.614, 5.847, 4.582], [1.607, 2.608, 4.616], [1.575, 0.653, 4.582], [4.77, 7.802, 4.616], [4.802, 5.847, 4.582], [4.796, 2.608, 4.616], [4.763, 0.653, 4.582], [4.91, 5.212, 6.404], [1.722, 5.212, 6.404], [1.466, 10.406, 6.404], [4.655, 10.406, 6.404], [4.888, 3.26, 6.475], [1.7, 3.26, 6.475], [4.677, 8.454, 6.475], [1.489, 8.454, 6.475], [6.235, 0.678, 7.303], [0.142, 5.872, 7.303], [3.047, 0.678, 7.303], [3.33, 5.872, 7.303], [0.113, 2.628, 7.431], [3.301, 2.628, 7.431], [6.264, 7.822, 7.431], [3.076, 7.822, 7.431], [0.654, 5.279, 9.109], [5.726, 0.086, 9.108], [3.843, 5.279, 9.109], [2.538, 0.086, 9.108], [0.604, 3.241, 9.292], [3.793, 3.241, 9.292], [2.585, 8.437, 9.293], [5.773, 8.437, 9.293], [0.806, 1.652, 10.499], [3.994, 1.652, 10.499], [2.385, 6.843, 10.497], [5.574, 6.843, 10.497], [2.304, 3.802, 10.601], [0.886, 8.996, 10.599], [5.492, 3.802, 10.601], [4.074, 8.996, 10.599], [5.621, 0.159, 11.447], [2.432, 0.159, 11.447], [3.946, 5.353, 11.448], [0.758, 5.353, 11.448], [2.401, 1.908, 11.96], [3.979, 7.102, 11.959], [0.79, 7.102, 11.959], [5.589, 1.908, 11.96], [2.408, 8.593, 12.742], [5.596, 8.593, 12.742], [3.973, 3.401, 12.743], [0.784, 3.401, 12.743], [0.815, 0.525, 12.963], [4.003, 0.525, 12.963], [5.566, 5.716, 12.969], [2.377, 5.716, 12.969], [3.988, 7.208, 13.747], [0.799, 7.208, 13.747], [5.58, 2.013, 13.748], [2.392, 2.013, 13.748], [3.995, 8.958, 14.297], [0.806, 8.958, 14.297], [5.573, 3.761, 14.299], [2.385, 3.761, 14.299], [3.978, 5.234, 15.061], [0.79, 5.234, 15.061], [5.588, 10.43, 15.07], [2.399, 10.43, 15.07], [3.983, 2.382, 15.306], [0.794, 2.382, 15.306], [5.586, 7.578, 15.308], [2.398, 7.578, 15.308], [3.992, 9.055, 16.068], [0.804, 9.055, 16.068], [5.575, 3.858, 16.07], [2.387, 3.858, 16.07], [3.99, 0.411, 16.623], [0.802, 0.411, 16.623], [5.578, 5.596, 16.62], [2.389, 5.596, 16.62], [3.987, 7.076, 17.375], [0.799, 7.076, 17.375], [5.58, 1.889, 17.399], [2.392, 1.889, 17.399], [3.979, 4.223, 17.632], [0.791, 4.223, 17.632], [5.588, 9.433, 17.63], [2.399, 9.433, 17.63], [3.987, 0.507, 18.396], [0.798, 0.507, 18.396], [5.58, 5.697, 18.39], [2.392, 5.697, 18.39], [3.979, 2.25, 18.954], [0.79, 2.25, 18.954], [5.591, 7.445, 18.925], [2.402, 7.445, 18.925]]}}], "notes_on_the_results": {"notes": ["the search could add or remove atoms at the chemical potentials given, as if from a reservoir, and the interface energy includes what that gained; had the two crystals been their only source, with pure elements left over, the same cells would give 3.07 J/m², or less if those elements reacted in turn"]}, "run_times": ["structure search with the learned potential PET-MAD, 4 runs (112 to 239 atoms): 636 to 1,379 s each on 16 vCPUs (AMD EPYC).", "r²SCAN relaxation in our DFT code (200 atoms): 275 s on 16 vCPUs (AMD EPYC).", "r²SCAN single point in our DFT code (200 atoms): 1,378 s on 16 vCPUs (AMD EPYC)."]}